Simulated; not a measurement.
{"formula": "Y2RuAuC", "space_group": "P4/mmm", "property": "Bader charges", "method": {"name": "r²SCAN, with Bader's analysis of the density", "program": "our DFT code", "known_error": "In our tests on over 100 crystals, our DFT code's and VASP's mean charges of an element differed by 0.01 e in the median, and by about 0.3 e at most, in perchlorates, where our DFT code's match a calculation with all the electrons."}, "notes": ["A Bader charge is not an oxidation state: in a salt it's usually smaller, and in an alloy it also counts how the atoms share the space.", "Our own script averages the atoms' charges, and gives any maximum of the density on a bond between two like atoms of a non-metal or metalloid to those atoms.", "Electrons between the atoms, as in an electride, count as an atom's unless the density has a maximum there.", "The values leave out spin–orbit coupling."], "structure": {"cell": {"a": 4.975, "c": 3.857}, "sites": [["Y", "2e", 0, 0.5, 0.5], ["Ru", "1a", 0, 0, 0], ["Au", "1c", 0.5, 0.5, 0], ["C", "1b", 0, 0, 0.5]], "relaxed_in": "r²SCAN", "starting_structure": "a calculated one from the Alexandria database"}, "values": {"mean_charges_e": {"Y": 1.79, "Ru": -0.42, "Au": -1.56, "C": -1.6}, "mean_basin_volumes_Å3": {"Y": 14.9, "Ru": 22.1, "Au": 31.0, "C": 12.7}}, "ground_state": {"method": "r²SCAN", "program": "our DFT code", "energy_above_hull_meV_per_atom": 0, "magnetic_order": "none"}, "run_times": {"this_property": ["Our DFT code, r²SCAN single point with Bader charges (5 atoms, 882 k-points): 14 s on 4 vCPUs (AMD EPYC)."]}}